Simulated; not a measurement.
{"formula": "Mg5Rh2AgBi2", "space_group": "P4/mbm", "property": "optical response and colour of a metal", "method": {"name": "r²SCAN", "program": "dft", "known_error": "In our tests on 21 metals, its reflectance near 633 nm missed the measured one by 4 percentage points in the median, but by 19 to 28 in copper, TiN and AuAl₂, and in an earlier test by 38 in VN."}, "notes": ["The spectrum is that of independent particles, without local fields or spin–orbit coupling. The free electrons' damping isn't calculated, but taken as 0.1 eV. The transitions between bands are smeared by 0.1 eV, and their lifetimes, which would smooth peaks and dips, are left out.", "A reflectance is a flat surface's at normal incidence, and the colour is that of its mirror reflection in daylight. They and ε are means over polarisations. The film is free-standing and has that mean ε, and the sunlight is AM1.5G. The sphere is far smaller than the wavelength, and a value for a range is a mean over photon energy.", "The lowest plasmon is taken as the first energy at which ε₁ rises through zero with an ε₂ under 2, or under 5 if that zero is sharp. The strongest peak of energy loss can lie far higher. Over 8 eV ε₁ often grazes zero, so the plasmon can be many eV wide, and another zero could have counted. Its energy hasn't been tested against measurement."], "values": {"unscreened_plasma_energy_of_free_electrons_eV": 4.51, "least_unscreened_plasma_energy_over_polarisations_eV": 3.95, "polarisation_of_plasmon_and_onset": "along c", "lowest_plasmon_eV": 11.74, "interband_onset_eV": null, "reflectance_percent": {"450 nm": 62, "550 nm": 66, "633 nm": 66, "650 nm": 67}, "permittivity_at_633_nm": {"ε1": -11, "ε2": 19}, "interband_ε2": {"0.5 eV": 108, "0.75 eV": 68, "1 eV": 59, "1.25 eV": 33, "1.5 eV": 26, "2 eV": 19, "3 eV": 11, "5 eV": 4.4}, "plasmonic_quality_−ε1/ε2_at_633_nm": 0.56, "colour_CIELAB": {"L*": 85, "a*": -1, "b*": 3, "C*": 3}, "sunlight_absorbed_by_an_opaque_piece_percent": 29, "daylight_through_a_10_nm_film_percent": 22, "width_of_hyperbolic_range_eV": 0.0, "absorption_of_a_small_sphere_in_water_um2_per_um3": {"400 to 700 nm": 16, "700 to 1350 nm": 3.6}, "mean_interband_ε2_from_800_to_2500_nm": 54}, "structure": {"cell": {"a": 11.165, "c": 3.274}, "sites": [["Mg", "2c", 0, 0.5, 0.5], ["Mg", "8j", 0.0465, 0.2085, 0.5], ["Rh", "4g", 0.369, 0.869, 0], ["Ag", "2a", 0, 0, 0], ["Bi", "4g", 0.1888, 0.6888, 0]], "relaxed_in": "r²SCAN", "starting_structure": "a calculated one from the Alexandria database"}, "ground_state": {"method": "r²SCAN", "program": "dft", "energy_above_hull_meV_per_atom": 173, "magnetic_order": "none"}, "notes_on_the_results": {"notes": ["The free electrons' plasma energy is 4.51 eV (3.9 across c and 5.5 along c). The plasmon is given for light polarised along c, where the crystal conducts best. With the transitions between bands, the lowest plasmon lies at 11.74 eV, where that polarisation's ε₁ rises through zero and ε₂, with the free electrons' part, is 0.91.", "For light polarised along c, the ε₂ of the transitions between bands is already over 1 at 0.3 eV, the lowest energy that is looked at, so no onset is given. A clear window, in which it stays under 1 just above the plasmon, is looked for only where the plasmon lies under 5 eV.", "The absorption of a small sphere of it in water has no strong, clear peak between 0.5 and 5 eV, but rises to 121 μm² per μm³ by 5 eV. The sphere's plasmon needs ε₁ near −3.5 and a small ε₂."]}, "run_times": {"this_property": ["r²SCAN single point with independent-particle optics (20 atoms, 144 k-points, 72-point k-mesh for the optics, 272 bands, k·p interpolation between the k-points): 4.9 min on 4 vCPUs (Intel Xeon)."]}}